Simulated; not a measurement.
{"formula": "Sc3GaB4", "space_group": "Pmmm", "property": "Bader charges", "method": {"name": "r²SCAN, with Bader's analysis of the density", "program": "our DFT code", "known_error": "In our tests on over 100 crystals, our DFT code's and VASP's mean charges of an element differed by 0.01 e in the median, and by about 0.3 e at most, in perchlorates, where our DFT code's match a calculation with all the electrons."}, "notes": ["Sites are numbered by element in the order of the structure's list, and are given only where an element's atoms differ by 0.05 e or more.", "A Bader charge is not an oxidation state: in a salt it's usually smaller, and in an alloy it also counts how the atoms share the space.", "Our own script averages the atoms' charges, and gives any maximum of the density on a bond between two like atoms of a non-metal or metalloid to those atoms.", "Electrons between the atoms, as in an electride, count as an atom's unless the density has a maximum there."], "values": {"mean_charges_e": {"Sc": 1.53, "Ga": -0.91, "B": -0.92}, "charges_of_unlike_sites_e": {"Sc1": 1.58, "Sc2": 1.51, "B1": -1.1, "B2": -0.75}, "mean_basin_volumes_Å3": {"Sc": 10.1, "Ga": 21.2, "B": 11.2}}, "structure": {"cell": {"a": 3.15, "b": 3.565, "c": 8.58}, "sites": [["Sc", "1a", 0, 0, 0], ["Sc", "2s", 0.5, 0, 0.3122], ["Ga", "1g", 0, 0.5, 0.5], ["B", "2r", 0, 0.5, 0.2042], ["B", "2t", 0.5, 0.5, 0.1066]], "relaxed_in": "r²SCAN", "starting_structure": "a calculated one from the Open Quantum Materials Database"}, "ground_state": {"method": "r²SCAN", "program": "our DFT code", "energy_above_hull_meV_per_atom": 65, "magnetic_order": "none"}, "run_times": {"this_property": ["Our DFT code, r²SCAN single point with Bader charges (8 atoms, 880 k-points): 13 s on 4 vCPUs (AMD EPYC)."]}}